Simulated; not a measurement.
{"formula": "K2NiCl5", "space_group": "I4mm", "property": "Bader charges", "method": {"name": "r²SCAN+U+rVV10 (U = 2.4 eV on Ni), with Bader's analysis of the density", "program": "our DFT code", "known_error": "In our tests on over 100 crystals, our DFT code's and VASP's mean charges of an element differed by 0.01 e in the median, and by about 0.3 e at most, in perchlorates, where our DFT code's match a calculation with all the electrons."}, "notes": ["A Bader charge is not an oxidation state: in a salt it's usually smaller, and in an alloy it also counts how the atoms share the space.", "Our own script averages the atoms' charges, and gives any maximum of the density on a bond between two like atoms of a non-metal or metalloid to those atoms.", "The remaining notes are on the crystal's structure and ground state.", "In our tests on five chlorides and bromides, the gap in r²SCAN with a U was up to 1.5 eV too narrow.", "r²SCAN+U+rVV10 can choose the wrong magnetic order, or give one to a crystal that really has none."], "caution": "The crystal's structure or ground state is in some doubt; see the notes after the results.", "structure": {"cell": {"a": 6.984, "c": 8.663}, "sites": [["K", "4b", 0, 0.5, 0], ["Ni", "2a", 0, 0, 0.2201], ["Cl", "2a", 0, 0, 0.9573], ["Cl", "8c", 0.2243, 0.2243, 0.254]], "relaxed_in": "r²SCAN+U+rVV10 (U = 2.4 eV on Ni)", "starting_structure": "a calculated one from the Alexandria database"}, "values": {"mean_charges_e": {"K": 0.88, "Ni": 1.12, "Cl": -0.57}, "mean_basin_volumes_Å3": {"K": 21.1, "Ni": 10.7, "Cl": 29.8}}, "ground_state": {"method": "r²SCAN+U+rVV10", "program": "our DFT code", "energy_above_hull_meV_per_atom": 88, "magnetic_order": "ferromagnetic"}, "notes_on_the_results": {"notes": ["The basins leave out 5% of the cell, where the density is under 0.001 electrons per bohr³.", "The remaining notes are on the crystal's structure and ground state.", "Another structure of this formula, one from Alexandria in space group P4/mmm, lies 10 meV per atom below the crystal."]}, "run_times": {"this_property": ["Our DFT code, r²SCAN+U+rVV10 single point with Bader charges (8 atoms, 256 k-points, spin-polarised): 72 s on 4 vCPUs (Intel Xeon)."]}}